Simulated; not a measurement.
{"formula": "MgFeAlO4", "space_group": "P4_122", "property": "a calculation that gave no result", "of": {"calculation": "magnetocrystalline anisotropy", "settings": {"functional": "r2SCAN", "self-consistent": false}}, "method": {"name": "magnetocrystalline anisotropy, for the crystal as relaxed in r²SCAN+U (U = 2.5 eV on Fe)", "program": "dft"}, "notes": ["The remaining notes are on the crystal's structure and ground state.", "In our tests on oxides, the gap in r²SCAN with a U missed measured ones by 0.5 eV on average, and was about as often too wide as too narrow.", "r²SCAN+U can choose the wrong magnetic order, or give one to a crystal that really has none."], "structure": {"cell": {"a": 5.823, "c": 8.172}, "sites": [["Mg", "4a", 0, 0.2509, 0], ["Fe", "4c", 0.2522, 0.2522, 0.375], ["Al", "4b", 0.5, 0.2506, 0], ["O", "8d", 0.0231, 0.266, 0.7481], ["O", "8d", 0.2654, 0.4846, 0.9834]], "relaxed_in": "r²SCAN+U (U = 2.5 eV on Fe)", "starting_structure": "a calculated one from the Open Quantum Materials Database"}, "ground_state": {"method": "r²SCAN+U", "program": "dft", "energy_above_hull_meV_per_atom": 16, "magnetic_order": "antiferromagnetic"}, "notes_on_the_results": {"notes": ["The anisotropy is not settled, since the spins' response to spin–orbit coupling comes out unstable. An unstable response may be the method's fault, or the calculated collinear order may be no minimum."]}, "run_times": {"this_calculation": ["r²SCAN single point with force-theorem magnetic anisotropy, stopped by an error, 3 runs (28 atoms, 32 k-points, spin-polarised): 62 s to 1.7 min each on 16 vCPUs (AMD EPYC), summing to 3.9 min."]}}